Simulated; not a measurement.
{"molecule": "AsH2(NEtMe)", "what": "The cross section and rate for the ionisation of (ethylmethylamino)arsine by electrons, with its polarisability, in the gas", "formula": "C3H10AsN", "ligands": {"NEtMe": "ethylmethylamido"}, "about": "Each species is calculated as one molecule in vacuum, in its lowest form found. Molecules are chosen to fill series, and some have never been made.", "series": ["The ions of MH2(NEtMe), in the gas", "The ions of As(NEtMe)X2, in the gas", "The ions of AsH2X, in the gas", "The ions of AsH₃₋ₙ(NEtMe)ₙ, in the gas"], "method": {"structure": "The lowest form found of the neutral, a singlet, from starts that the learned potential OrbMol-v2 proposed. It was relaxed in ωB97X-D3(BJ), in PySCF.", "cross_section": "The binary-encounter-Bethe (BEB) model of Kim and Rudd (Phys. Rev. A 50, 3954), a formula with no fitted constant, on the binding and kinetic energies of Hartree–Fock orbitals from PySCF 2.15.1. Those are in def2-TZVP. The level with the largest share (98%) of the orbital that ωB97X-D3(BJ)'s ion lacks is moved to ωB97M-V's vertical ionisation energy, as is any that lies above that, and the others keep Hartree–Fock's energies, which are often too deep. The rates depend strongly on those levels, so they're rougher than the peak. It's the total over all the ions that a collision gives, but leaves out excitation followed by autoionisation. Orbitals of like energies are listed together. Atoms beyond Ne have that basis uncontracted, and SBKJC core potentials, after Huo and Kim (Chem. Phys. Lett. 319, 576). Ionisation from those cores is left out.", "on_G₀W₀'s_levels": "The same sum, on ωB97X-D3(BJ)'s orbitals in that basis, with their binding energies from PySCF's G₀W₀ (density-fitted, by analytic continuation), and with no level moved. Each estimates a band of the photoelectron spectrum, without spin–orbit coupling, though beyond about 20 eV a real band often breaks up into satellites. Levels that DFT puts deeper than 40 eV only keep DFT's energies, and are marked so. A level's make-up is Löwdin's, in the free atoms' orbitals.", "dipole_and_polarisability": "ωB97M-V without its VV10 term, in PySCF, with all electrons in x2c-TZVPPall and diffuse functions. The polarisability is the electronic part alone, from the dipole in small static fields."}, "checks_against_measurements": ["On 13 measured peak cross sections of main-group molecules (etchants, CO2 and halides of Si, Ga, Ge and Sn), BEB on Hartree–Fock's levels is off by a mean of 1.54 Å² (20.6%), and it misses the limits that were set beforehand (20% in values, 50% in their differences, and 85% of those with the right sign). Its mean signed error is -9.8%, and its largest is 3.71 Å². Its differences between related molecules are 38% off, and 10 of the 11 that are clearly not zero have the right sign. On those 13, BEB on G₀W₀'s levels is off by 22.7%, and misses the limits too. On 7 more (alcohols, oxides of nitrogen and C2H2), which are too few to judge, the two are off by 12.5% and 20.6%, or 16.1% and 19.5% with a rough value for SiMe4.", "The rates, and the cross sections away from the peak, aren't checked.", "On 240 measured photoelectron bands up to 20 eV, of 50 small closed-shell molecules with no metal (matched in order), G₀W₀ is off by a mean of 0.24 eV (1.6%) and at most 1.0 eV, which passes the limit of 3% that was set beforehand. On 58 measured first bands of closed shells, many with heavy atoms, G₀W₀ is off by a mean of 0.15 eV (1.3%) and at most 0.5 eV, which passes the limit of 3% that was set beforehand. Radicals' aren't checked.", "On 16 measured polarisabilities (of hydrides, halides, three metallocenes and OsO4), ωB97M-V is off by a mean of 0.31 Å³ (3.6%), which passes the limit of 6% that was set beforehand, as do its trends. It had no case like this one, so this counts as unchecked."], "vertical_ionisation_energy_eV": {"ωB97M-V": 8.32, "PBE0-D3(BJ)": 8.18, "r²SCAN-D4": 8.09, "B2GP-PLYP-D3(BJ)": 8.32, "CCSD(T)": 8.41}, "Hartree–Fock_orbitals_[binding_eV,kinetic_eV,electrons]": [[9.7, 42.0, 2, "moved to the ionisation energy"], [9.9, 17.4, 2], [12.7, 30.5, 2], [13.1, 21.5, 2], [13.4, 29.8, 2], [14.1, 30.1, 2], [14.8, 27.8, 2], [15.2, 29.9, 2], [16.1, 30.6, 2], [17.2, 26.2, 4], [20.6, 29.3, 2], [23.1, 24.4, 2], [24.8, 34.8, 2], [27.4, 36.8, 2], [32.7, 44.6, 2], [305.9, 436.0, 6], [423.1, 601.9, 2]], "BEB_cross_section_Å²": {"10 eV": 0.302, "12 eV": 1.02, "15 eV": 2.44, "20 eV": 5.73, "30 eV": 10.5, "50 eV": 14.3, "70 eV": 15.0, "100 eV": 14.4, "200 eV": 11.2, "500 eV": 6.5, "1000 eV": 3.91}, "its_peak": {"eV": 70, "Å²": 15.0}, "BEB_rate_coefficient_for_Maxwellian_electrons_m³_per_s": {"kT = 2 eV": {"value": 5.3e-16, "with_the_methods'_highest_and_lowest_ionisation_energies": [5.2e-16, 5.9e-16]}, "kT = 3 eV": {"value": 3.7e-15, "with_the_methods'_highest_and_lowest_ionisation_energies": [3.6e-15, 3.9e-15]}, "kT = 5 eV": {"value": 2.2e-14, "with_the_methods'_highest_and_lowest_ionisation_energies": [2.2e-14, 2.2e-14]}, "kT = 10 eV": {"value": 1.1e-13, "with_the_methods'_highest_and_lowest_ionisation_energies": [1.1e-13, 1.1e-13]}}, "on_G₀W₀'s_levels": {"G₀W₀_levels_[binding_eV,kinetic_eV,electrons,make-up]": [[8.6, 43.4, 2, "67% N 2p"], [9.8, 18.4, 2, "65% As 4p"], [12.1, 31.1, 2, "38% H 1s, 33% C 2p"], [12.5, 27.4, 2, "42% H 1s, 30% C 2p"], [12.7, 24.4, 2, "43% H 1s, 25% C 2p"], [13.3, 30.5, 2, "60% C 2p, 28% H 1s"], [14.1, 29.4, 4, "54% C 2p, 31% H 1s"], [14.9, 30.6, 2, "53% C 2p, 21% H 1s"], [15.8, 28.3, 2, "49% C 2p, 21% H 1s"], [16.1, 25.4, 2, "50% C 2p, 27% H 1s"], [18.7, 32.9, 2, "34% H 1s, 24% C 2p"], [20.7, 25.1, 2, "27% As 4s, 27% H 1s"], [21.9, 33.0, 2, "32% C 2s, 28% H 1s"], [24.0, 37.6, 2, "53% C 2s, 26% H 1s"], [27.8, 44.9, 2, "43% N 2s, 25% C 2s"], [279.9, 435.5, 6, "99% C 1s", "DFT's"], [392.0, 601.4, 2, "100% N 1s", "DFT's"]], "BEB_cross_section_Å²": {"10 eV": 0.254, "12 eV": 0.947, "15 eV": 2.72, "20 eV": 6.45, "30 eV": 11.7, "50 eV": 15.7, "70 eV": 16.3, "100 eV": 15.6, "200 eV": 12.1, "500 eV": 6.96, "1000 eV": 4.18}, "its_peak": {"eV": 69, "Å²": 16.3}, "BEB_rate_coefficient_for_Maxwellian_electrons_m³_per_s": {"kT = 2 eV": 5.3e-16, "kT = 3 eV": 3.9e-15, "kT = 5 eV": 2.4e-14, "kT = 10 eV": 1.2e-13}, "agreement": "Its first level, at 8.62 eV, is 3% above ωB97M-V's vertical ionisation energy. Its peak is 9% above that on Hartree–Fock's levels, and its rate at kT = 3 eV is 6% above theirs."}, "in_ωB97M-V": {"dipole_moment_D": 0.88, "mean_polarisability_Å³": 11.9}, "atoms_in_ωB97X-D3(BJ)_Å": "As 0.000 0.000 0.000; H -1.129 0.776 -0.663; H 0.435 1.232 0.810; C 3.395 -0.298 -0.304; C 2.334 -0.740 -1.314; N 1.163 0.127 -1.420; C 1.432 1.455 -1.941; H 3.807 0.692 -0.553; H 4.233 -1.013 -0.283; H 2.974 -0.244 0.714; H 2.787 -0.816 -2.320; H 1.980 -1.752 -1.056; H 2.038 1.378 -2.861; H 1.968 2.115 -1.229; H 0.483 1.950 -2.201", "run_times": ["ωB97X-D3(BJ) relaxations of a neutral species, with its vibrations, and its single points in four functionals and with spin–orbit coupling, and its ions at that structure, its Hartree–Fock orbitals and its dipole in small fields, in PySCF (15 atoms): 689 s on 4 vCPUs (AMD EPYC).", "ωB97X-D3(BJ) single points of a neutral and its cation, with the neutral's Hartree–Fock orbitals and G0W0 levels, in PySCF (15 atoms): 53 s on 4 vCPUs (Intel Xeon)."]}